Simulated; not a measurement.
{"formula": "Hg2CdSe3", "space_group": "Cc", "property": "surface energy and work function", "of": {"face": "(0 0 1)", "terminations": ["Hg2Cd, with 3 Se at 0.89 Å beneath it as cut", "3 Se, with Hg2Cd at 0.89 Å beneath it as cut"]}, "method": {"name": "r²SCAN+rVV10 on a slab", "program": "dft", "known_error": "In our r²SCAN tests, work functions were 0.2 eV too low on average and up to 0.7 (37 faces of 16 crystals), and five elements' mean surface energies within 21% of measurement; compounds' are untested."}, "notes": ["The surface stress is rough: in our test on one face of a metal, it went from 0.8 to 1.9 N/m with the mesh and the thickness.", "The cut breaks 4.1 Hg–Se (2.66 Å) and 2.0 Cd–Se (2.64 Å) bonds per nm², for the two new faces together.", "The slab's two sides differ, so its energy and stress are their means, and any pair of numbers is in the order of the terminations.", "The slab is bare and stoichiometric. A learned potential (PET-OMat) chose its cut and starting positions, from which r²SCAN+rVV10 relaxed it, with its middle held. A reconstruction may have been missed, and no other thickness was tried.", "The values leave out spin–orbit coupling."], "caution": "Some of these results are doubtful; see the notes after them.", "structure": {"cell": {"a": 7.507, "b": 13.003, "c": 7.514, "beta": 109.53}, "sites": [["Hg", "4a", 0.001, 0.0832, 0.0008], ["Hg", "4a", 0, 0.2505, 0.5], ["Cd", "4a", 0.5001, 0.0833, 0.4993], ["Se", "4a", 0.3737, 0.4163, 0.1246], ["Se", "4a", 0.377, 0.082, 0.1266], ["Se", "4a", 0.3762, 0.249, 0.6243]], "relaxed_in": "r²SCAN+rVV10", "starting_structure": "a calculated one from the Alexandria database", "slab": {"atoms": 48, "thickness_A": 14.2, "surface_cell": {"a": 7.51, "b": 13.0, "gamma": 90.0}}}, "values": {"mean_surface_energy_J_per_m2": 0.63, "work_function_eV": [4.41, 6.63], "mean_tensile_surface_stress_averaged_over_directions_N_per_m": 0.8, "outer_atoms_move_out_from_slab_middle_A": [{"Cd": -0.8, "Hg": {"least": -0.72, "greatest": 2.12}}, {"Se": 0.03}]}, "ground_state": {"method": "r²SCAN+rVV10", "program": "dft", "energy_above_hull_meV_per_atom": 20, "magnetic_order": "none"}, "notes_on_the_results": {"notes": ["Relaxing doubles the face's cell.", "It moves Hg atoms by up to 2.1 Å, so the values are of a face that has rearranged, and may no longer end as it was cut.", "Another cut of this face gives 0.73 J/m², as the mean of its two sides.", "The remaining notes are on the crystal's structure and ground state.", "The ground state's bands, in r²SCAN+rVV10, touch or overlap only slightly, and that functional can close a real gap."]}, "run_times": {"this_property": ["The learned potential PET-OMat, first guess at the structure, which DFT may not use (12 atoms): 13 s on 4 vCPUs (Intel Xeon).", "The learned potential PET-OMat, screening and relaxations of candidate slabs, 3 runs (at most 112 atoms): from 52 s (1 face) to 4.6 min (15 faces) on 16 vCPUs, summing to 7.9 min.", "r²SCAN+rVV10 relaxation in a fixed cell, 2 runs (24 atoms, 25 k-points, cell with vacuum): 56 s (5 steps) and 85 s (8 steps) on 16 vCPUs (AMD EPYC).", "r²SCAN+rVV10 relaxation in a fixed cell, 2 runs (24 atoms, 25 k-points, cell with vacuum, 7 steps): 7 s each on one H100 GPU.", "r²SCAN+rVV10 single point, 2 runs: 6 s (24 atoms, 64 k-points, cell with vacuum) and 6 s (12 atoms, 704 k-points) on one H100 GPU.", "r²SCAN+rVV10 single point, 2 runs: 6.7 min (24 atoms, 64 k-points, cell with vacuum) and 7.6 min (12 atoms, 640 k-points) on 4 vCPUs (Intel Xeon).", "r²SCAN+rVV10 single point, 2 runs (24 atoms, 64 k-points, cell with vacuum): 83 s each on 16 vCPUs (AMD EPYC).", "r²SCAN+rVV10 single point with band energies (24 atoms, 64 k-points, bands at 20 k-points, cell with vacuum): 3.0 min on 16 vCPUs (Intel Xeon).", "r²SCAN+rVV10 single point with band energies, 2 runs (24 atoms, 64 k-points, bands at 20 k-points, cell with vacuum): 1.8 to 2.1 min each on 16 vCPUs (AMD EPYC).", "r²SCAN+rVV10 relaxation in a fixed cell, 2 runs (48 atoms, 15 k-points, cell with vacuum): 3.2 min (7 steps) and 8.2 min (15 steps) on 16 vCPUs (AMD EPYC).", "r²SCAN+rVV10 single point, 3 runs: from 2.5 min (48 atoms, 40 k-points, cell with vacuum) to 4.1 min (24 atoms, 400 k-points) on 16 vCPUs (AMD EPYC), summing to 9.8 min.", "Together these used 12 vCPU-hours and 27 s of an H100.", "These runs were for 6 cuts of its faces together."]}}